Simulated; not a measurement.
{"material": "amorphous SiO₂/largely crystalline HfO₂ with an oxide layer of 75% Be and 25% Mg", "family": "dipole layers between amorphous silica and largely crystalline hafnia", "design": {"dopant": "Be", "codopant": "Mg", "share": 25}, "added_cations_1e14_per_cm2": {"Be": 5.44, "Mg": 1.81}, "method": "Learned potentials made this structure. NEP89 quenched the two films, and PET-MAD relaxed them, and then, with every mass set to 25 u, melted the middle of the stack at 5000 K, held it at 3200 K for 4.5 ps, cooled it to 1400 K in 9 ps and then to 100 K, and relaxed it. r²SCAN at 500 eV (PAW, Γ point, dipole correction) then relaxed it for up to 12 steps, towards 0.12 eV/Å. Atoms tagged 0 stayed where the potentials put them, and those tagged 2 moved as one body. The undoped stacks' and crystalline oxides' values were calculated beforehand in the DFT code, with the same PAW files. A threshold shift is the vacuum step of a blank, which is the same stack with a layer of HfO₂, less this stack's.", "check_against_measurements": "This method missed its check: for six elements, differences between mean shifts were 0.32 V off, where 0.25 was allowed and predicting no change gives 0.44. That supports a large change's direction, and not its size. The other quantities are unchecked. No measured shift was compared for Be.", "limits": "There is no silicon channel, gate metal or fixed charge, and the layer was put at the interface by hand. The potentials have no explicit long-range electrostatics. PET-MAD's energies favour large dipoles more than r²SCAN's do, so it probably exaggerates differences between layers. The slab's free faces can set its gap. The melt's height is fixed by an assumed volume for each oxide, which the added thickness mostly repeats.", "note": "This is one small glass. Its step scatters from glass to glass by 0.6 to 1.2 V, depending on the layer, so only the mean of many is a prediction. A state's shares are as the DFT code divides it among the atoms, and another division would give other shares.", "zero_of_the_shifts": "The blank only adds HfO₂ to HfO₂, which should shift nothing, yet its vacuum step lies 0.26 ± 0.05 V from that of the stack with no layer, for an unknown cause. So the zero of these shifts is unsure by about that much, and those from the blank were mostly more negative than the measured ones.", "threshold_shift_of_all_cells_V": {"mean": 0.016, "standard_error": 0.08, "cells": 127, "mean_from_the_stack_with_no_layer": 0.277}, "r2SCAN": {"vacuum_step_hafnia_less_silica_eV": -1.151, "slab_gap_eV": 3.989, "highest_filled_state_shares": {"O": 0.94, "Si": 0.02, "Hf": 0.0, "Mg": 0.0, "Be": 0.03}, "lowest_empty_state_shares": {"O": 0.42, "Si": 0.0, "Hf": 0.57, "Mg": 0.0, "Be": 0.0}, "threshold_shift_V": -0.673, "largest_force_left_eV_per_angstrom": 0.097, "dopants": {"Be": {"effective_coordination_number": 3.01, "oxygen_bond_angstrom": 1.56, "share_of_its_oxygens_on_Si": 0.67, "share_of_its_oxygens_on_Hf": 0.4}, "Mg": {"effective_coordination_number": 4.64, "oxygen_bond_angstrom": 2.065, "share_of_its_oxygens_on_Si": 0.3, "share_of_its_oxygens_on_Hf": 0.8}}, "Si_O_Si_bridges": 40, "oxygens_on_one_Si": 16, "O_O_bonds": 0}, "structure_from_the_learned_potentials": {"cell_angstrom": [10.5, 10.5, 28.0], "elements": "O Si O O O O O O Si Si O O O Si O O O Si O O Si O O O Si Si O Si Si Si Si O O O O O O Si Si O Si O Si O O O O O Si Si O O O Si O O O Si O O Si O Si O O Si Si O O O O O Hf O O O Hf O O O O O O O O O Hf O Hf O O O O O O O Hf O O O O O Hf O Hf O O O Hf O Hf Hf Hf O O O Hf O Hf Hf O O O Hf Hf O Hf O Hf O O Hf O O O Hf O Hf Hf Hf O Hf O O Mg O Be O O Be Mg O O O Be O Be Be Be O", "tags": "1100001100011111010100011011000110001000100101011100010010010101011010002121112222112222121221221112211112122222121211112112212221221111121221111111111111111111", "positions_angstrom": [[9.329, 4.726, 10.313], [0.714, 1.205, 9.524], [7.84, 9.416, 5.921], [8.157, 5.403, 7.711], [1.144, 0.239, 6.168], [3.814, 4.537, 5.908], [8.878, 6.92, 12.187], [6.687, 0.892, 9.984], [5.002, 1.686, 6.444], [2.759, 5.348, 6.871], [5.724, 2.92, 5.698], [4.202, 0.261, 9.875], [5.859, 8.885, 10.652], [4.462, 6.058, 13.48], [9.033, 3.168, 12.617], [7.144, 4.969, 11.657], [7.448, 3.324, 9.219], [10.033, 8.199, 11.985], [1.737, 1.59, 8.29], [3.131, 10.375, 14.623], [8.158, 5.497, 6.083], [0.932, 2.723, 5.97], [3.029, 6.828, 6.29], [9.403, 9.477, 12.682], [2.127, 6.49, 16.543], [9.995, 9.21, 8.974], [9.976, 8.43, 10.367], [10.113, 3.517, 11.432], [6.322, 9.556, 6.487], [4.019, 7.942, 6.905], [8.679, 4.283, 8.761], [5.108, 5.678, 10.297], [0.881, 7.705, 12.637], [1.177, 5.092, 6.77], [6.14, 9.698, 8.105], [0.122, 8.522, 5.925], [3.281, 1.244, 12.335], [4.744, 5.787, 8.767], [5.435, 4.437, 6.152], [9.903, 0.354, 9.023], [5.67, 4.528, 11.301], [5.652, 0.36, 5.827], [0.051, 3.935, 6.548], [4.862, 4.572, 12.751], [9.838, 3.474, 7.942], [5.358, 3.11, 10.552], [8.956, 8.503, 7.961], [1.628, 0.342, 10.544], [3.121, 0.145, 11.119], [6.194, 2.315, 9.384], [4.578, 7.365, 8.342], [5.369, 8.294, 6.073], [9.338, 4.465, 5.594], [4.981, 8.806, 12.053], [8.583, 6.984, 5.683], [2.973, 9.179, 6.815], [0.025, 2.406, 10.358], [1.333, 9.26, 6.772], [5.412, 1.902, 7.989], [0.933, 4.102, 12.116], [9.041, 8.372, 6.339], [5.031, 7.292, 12.619], [1.845, 1.586, 6.67], [0.829, 6.338, 17.586], [5.596, 4.886, 7.714], [3.657, 1.242, 13.932], [5.712, 10.125, 9.62], [3.397, 1.702, 6.261], [0.412, 5.716, 14.373], [3.217, 5.222, 8.454], [0.969, 8.95, 8.328], [6.674, 5.241, 5.453], [6.512, 7.783, 22.12], [9.371, 4.246, 16.765], [10.468, 6.044, 22.494], [2.402, 4.902, 16.186], [6.702, 7.3, 15.76], [9.458, 2.59, 18.846], [2.41, 9.54, 22.541], [5.215, 9.532, 22.49], [2.728, 4.285, 20.717], [0.009, 4.296, 20.53], [3.877, 9.538, 18.82], [7.092, 3.501, 18.308], [2.41, 6.035, 22.535], [7.984, 0.786, 20.729], [6.51, 0.784, 22.117], [7.656, 9.537, 22.547], [0.034, 4.291, 18.375], [0.015, 0.787, 20.533], [3.791, 0.852, 16.924], [10.46, 2.548, 22.484], [2.734, 0.785, 20.726], [7.994, 6.035, 14.614], [5.265, 7.777, 20.532], [7.987, 7.79, 20.736], [3.036, 9.405, 16.369], [4.895, 3.733, 16.533], [1.387, 9.979, 17.384], [5.258, 4.282, 20.524], [2.404, 2.54, 22.536], [4.198, 2.647, 18.778], [5.228, 0.563, 18.415], [8.441, 7.994, 16.944], [3.168, 2.771, 16.875], [0.017, 7.801, 20.541], [5.23, 1.728, 14.099], [7.981, 4.291, 20.724], [3.848, 6.034, 21.007], [7.651, 2.537, 22.535], [9.099, 6.04, 21.02], [1.26, 4.289, 22.113], [1.717, 4.182, 13.969], [5.264, 0.779, 20.529], [3.172, 7.474, 17.334], [5.213, 6.028, 22.486], [5.004, 7.796, 18.37], [9.343, 0.845, 16.931], [9.871, 7.65, 18.247], [9.348, 4.519, 14.784], [5.209, 2.535, 22.483], [7.596, 8.456, 14.244], [9.475, 9.587, 18.89], [1.266, 7.79, 22.124], [1.261, 0.789, 22.118], [4.173, 5.967, 19.002], [3.85, 9.536, 21.012], [7.656, 6.033, 22.544], [9.094, 2.54, 21.01], [6.243, 6.309, 17.53], [10.466, 9.548, 22.504], [3.845, 2.536, 21.006], [6.396, 9.392, 18.629], [6.731, 1.018, 17.16], [7.73, 3.078, 14.948], [8.095, 2.469, 17.008], [0.264, 3.122, 14.702], [6.506, 4.284, 22.112], [0.218, 0.773, 18.32], [9.103, 9.54, 21.024], [2.735, 7.788, 20.728], [5.443, 4.487, 18.341], [1.372, 2.702, 17.931], [9.24, 5.937, 18.95], [7.933, 9.892, 17.51], [1.866, 7.629, 15.363], [8.403, 5.69, 11.368], [2.963, 2.574, 14.707], [5.207, 8.594, 16.348], [8.264, 2.173, 13.642], [5.699, 3.662, 14.712], [7.73, 0.748, 13.693], [3.423, 9.165, 11.708], [5.552, 9.891, 13.051], [8.188, 7.178, 13.594], [2.857, 5.973, 13.582], [8.23, 9.757, 13.551], [1.421, 7.005, 13.886], [6.2, 0.609, 13.627], [5.322, 5.95, 14.842]]}, "structure_after_r2SCAN": {"cell_angstrom": [10.5, 10.5, 28.0], "elements": "O Si O O O O O O Si Si O O O Si O O O Si O O Si O O O Si Si O Si Si Si Si O O O O O O Si Si O Si O Si O O O O O Si Si O O O Si O O O Si O O Si O Si O O Si Si O O O O O Hf O O O Hf O O O O O O O O O Hf O Hf O O O O O O O Hf O O O O O Hf O Hf O O O Hf O Hf Hf Hf O O O Hf O Hf Hf O O O Hf Hf O Hf O Hf O O Hf O O O Hf O Hf Hf Hf O Hf O O Mg O Be O O Be Mg O O O Be O Be Be Be O", "tags": "1100001100011111010100011011000110001000100101011100010010010101011010002121112222112222121221221112211112122222121211112112212221221111121221111111111111111111", "positions_angstrom": [[9.355, 4.75, 10.267], [0.72, 1.187, 9.508], [7.84, 9.416, 5.921], [8.157, 5.403, 7.711], [1.144, 0.239, 6.168], [3.814, 4.537, 5.908], [8.919, 6.915, 12.116], [6.684, 0.89, 9.984], [5.002, 1.686, 6.444], [2.759, 5.348, 6.871], [5.724, 2.92, 5.698], [4.195, 0.228, 9.798], [5.885, 8.876, 10.613], [4.468, 6.068, 13.398], [9.069, 3.215, 12.512], [7.171, 4.972, 11.599], [7.448, 3.324, 9.219], [10.08, 8.188, 11.924], [1.737, 1.59, 8.29], [3.122, 10.389, 14.445], [8.158, 5.497, 6.083], [0.932, 2.723, 5.97], [3.029, 6.828, 6.29], [9.492, 9.478, 12.628], [2.143, 6.518, 16.339], [9.995, 9.21, 8.974], [9.95, 8.391, 10.321], [10.164, 3.551, 11.342], [6.322, 9.556, 6.487], [4.019, 7.942, 6.905], [8.679, 4.283, 8.761], [5.116, 5.682, 10.288], [0.962, 7.689, 12.47], [1.177, 5.092, 6.77], [6.14, 9.698, 8.105], [0.122, 8.522, 5.925], [3.308, 1.262, 12.189], [4.744, 5.787, 8.767], [5.435, 4.437, 6.152], [9.903, 0.354, 9.023], [5.697, 4.527, 11.262], [5.652, 0.36, 5.827], [0.051, 3.935, 6.548], [4.894, 4.569, 12.707], [9.838, 3.474, 7.942], [5.358, 3.108, 10.532], [8.956, 8.503, 7.961], [1.612, 0.288, 10.507], [3.12, 0.111, 11.041], [6.196, 2.309, 9.375], [4.578, 7.365, 8.342], [5.369, 8.294, 6.073], [9.338, 4.465, 5.594], [4.987, 8.801, 11.994], [8.583, 6.984, 5.683], [2.973, 9.179, 6.815], [0.047, 2.406, 10.311], [1.333, 9.26, 6.772], [5.412, 1.902, 7.989], [0.992, 4.151, 11.977], [9.041, 8.372, 6.339], [5.063, 7.288, 12.543], [1.845, 1.586, 6.67], [0.848, 6.358, 17.37], [5.596, 4.886, 7.714], [3.676, 1.252, 13.783], [5.716, 10.124, 9.603], [3.397, 1.702, 6.261], [0.417, 5.733, 14.209], [3.217, 5.222, 8.454], [0.969, 8.95, 8.328], [6.674, 5.241, 5.453], [6.506, 7.836, 21.858], [9.339, 4.289, 16.546], [10.462, 6.098, 22.231], [2.419, 4.927, 15.992], [6.716, 7.336, 15.586], [9.454, 2.631, 18.59], [2.404, 9.594, 22.279], [5.209, 9.585, 22.228], [2.723, 4.339, 20.455], [0.003, 4.35, 20.268], [3.883, 9.581, 18.548], [7.051, 3.442, 18.124], [2.405, 6.088, 22.272], [7.978, 0.84, 20.467], [6.504, 0.837, 21.855], [7.65, 9.59, 22.284], [0.03, 4.344, 18.13], [0.009, 0.841, 20.271], [3.794, 0.885, 16.708], [10.455, 2.601, 22.222], [2.728, 0.839, 20.463], [7.961, 6.041, 14.447], [5.259, 7.831, 20.27], [7.981, 7.844, 20.474], [3.034, 9.434, 16.197], [4.897, 3.768, 16.328], [1.354, 9.958, 17.192], [5.252, 4.336, 20.262], [2.398, 2.593, 22.273], [4.18, 2.695, 18.55], [5.255, 0.606, 18.162], [8.469, 8.034, 16.712], [3.173, 2.798, 16.692], [0.011, 7.855, 20.279], [5.245, 1.738, 13.961], [7.975, 4.345, 20.462], [3.843, 6.088, 20.745], [7.646, 2.59, 22.273], [9.093, 6.094, 20.758], [1.255, 4.342, 21.851], [1.742, 4.19, 13.847], [5.258, 0.832, 20.267], [3.186, 7.502, 17.118], [5.208, 6.081, 22.223], [5.017, 7.825, 18.143], [9.357, 0.884, 16.673], [9.909, 7.72, 18.005], [9.343, 4.548, 14.57], [5.204, 2.589, 22.22], [7.594, 8.489, 14.068], [9.458, 9.647, 18.643], [1.261, 7.844, 21.861], [1.255, 0.843, 21.856], [4.16, 5.998, 18.744], [3.844, 9.589, 20.75], [7.651, 6.087, 22.282], [9.088, 2.594, 20.748], [6.298, 6.352, 17.364], [10.46, 9.602, 22.242], [3.839, 2.59, 20.744], [6.407, 9.437, 18.394], [6.742, 1.033, 16.889], [7.732, 3.092, 14.75], [8.106, 2.493, 16.803], [0.277, 3.151, 14.55], [6.501, 4.338, 21.85], [0.213, 0.818, 18.072], [9.097, 9.594, 20.762], [2.729, 7.842, 20.466], [5.469, 4.534, 18.11], [1.356, 2.733, 17.691], [9.262, 6.004, 18.691], [7.942, 9.926, 17.252], [1.864, 7.65, 15.166], [8.428, 5.695, 11.308], [2.969, 2.582, 14.536], [5.22, 8.631, 16.137], [8.276, 2.194, 13.49], [5.715, 3.663, 14.54], [7.748, 0.763, 13.499], [3.43, 9.14, 11.636], [5.532, 9.899, 12.984], [8.178, 7.2, 13.464], [2.87, 5.985, 13.426], [8.267, 9.779, 13.411], [1.451, 6.991, 13.724], [6.216, 0.619, 13.505], [5.298, 5.987, 14.766]]}, "run_times": ["melt and quench of 2 cells with the learned potential PET-MAD, 64 runs (160 atoms): 1,995 to 9,053 s each on 4 vCPUs (AMD EPYC, Intel Xeon).", "r²SCAN relaxation, 128 runs (160 atoms): 138 to 1,126 s each on 16 vCPUs (AMD EPYC, Intel Xeon).", "HSE06 single point, 4 runs (160 atoms): 583 to 738 s each on 16 vCPUs (Intel Xeon)."]}